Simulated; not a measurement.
{"formula": "LaMn2SiN", "space_group": "Cmcm", "property": "refractive index and optical absorption", "method": {"name": "r²SCAN by independent particles, moved to HSE06's gap, without excitons, local fields, phonons or spin–orbit coupling", "program": "dft", "known_error": "We have no test on magnets, and in our tests on 54 other crystals with direct gaps over 1.2 eV, it missed the refractive index measured below the gap by 3% on average."}, "notes": ["In a magnet one shift for all transitions is crude, and those within an ion's own shell, which colour many such crystals, are missing. r²SCAN misplaces the f levels of La, so the transitions from or to them are unreliable.", "HSE06 can hold up moments and open a false gap in a compound that is really a metal, as many with one d electron or a mixed valence are.", "The onsets share the error of HSE06's gap. In our tests on 44 magnetic insulators of 3d metals, HSE06 missed the measured gap, mostly an edge of absorption, by 0.7 eV on average, and was usually too wide.", "The remaining notes are on the crystal's structure and ground state.", "r²SCAN can choose the wrong magnetic order, or give one to a crystal that really has none."], "caution": "The crystal's structure or ground state is in some doubt; see the notes after the results.", "structure": {"cell": {"a": 3.879, "b": 11.38, "c": 7.267}, "sites": [["La", "4c", 0, 0.4565, 0.25], ["Mn", "8f", 0, 0.1646, 0.0574], ["Si", "4c", 0, 0.731, 0.25], ["N", "4a", 0, 0, 0]], "relaxed_in": "r²SCAN", "starting_structure": "a calculated one, made by putting other elements into a structure from the Materials Project or the Crystallography Open Database and relaxing it with the learned potential PET-OMat"}, "values": {"refractive_index_at_long_wavelengths": 5.69, "electronic_permittivity": 32.4, "refractive_index_at_589_nm": 3.28, "refractive_index_at_589_nm_by_polarisation": {"along a": 3.18, "along b": 3.98, "along c": 2.58}, "birefringence_at_long_wavelengths": 1.727, "birefringence_at_589_nm": 1.395, "abbe_number": null, "onset_of_direct_absorption_at_1_per_μm_eV": 0.18, "onset_above_band_gap_eV": 0.04, "onset_of_direct_absorption_at_10_per_μm_eV": 0.83, "direct_absorption_at_589_nm_per_μm": 54, "efficiency_of_an_ideal_solar_cell_0.5_μm_thick_by_direct_absorption_percent": 0.4}, "ground_state": {"method": "r²SCAN", "program": "dft", "energy_above_hull_meV_per_atom": 0, "magnetic_order": "antiferromagnetic"}, "notes_on_the_results": {"notes": ["Every transition is moved down by 0.08 eV, which makes the least direct gap 0.14 eV, as in HSE06. That is also its band gap.", "The transition across r²SCAN's least direct gap, at Γ, is weak: its Kane energy 2|p|²/m is 0.24 eV, as a mean over polarisations (0.00 along a, 0.00 along b and 0.73 along c). The first transition at that point whose mean Kane energy is 1 eV or more lies 2.94 eV higher.", "Some polarisation reaches 1 per μm at 0.14 eV, and at 0.56 eV all of them do, a spread of 0.42 eV. By axis, it is first reached at 0.27 eV along a, 0.56 eV along b and 0.14 eV along c.", "Up to 7 eV, the mean ε₂, smoothed, has a peak of 28 at 1.2 eV.", "Light of 589 nm lies above the direct gap, so the index there is the real part of a complex one, which we haven't tested and which can change fast with the wavelength. The mean index doesn't rise from 656 nm to 486, where it is 3.60 and 2.74, so it has no Abbe number.", "Sunlight (AM1.5G) offers 69.0 mA/cm² above the band gap of 0.14 eV, of which a film 500 nm thick on a mirror, with no reflection at its front, absorbs 68.6. With only the radiative loss of a perfect absorber with that gap, a film's efficiency would be 0.4%.", "The remaining notes are on the crystal's structure and ground state.", "Calculated moments can open a gap as narrow as this crystal's in one that is really a metal, as r²SCAN's do in TaSe₂, though a real gap may also be wider."]}, "run_times": {"this_property": ["HSE06 single point with band energies, 3 runs (10 atoms, 48 k-points, spin-polarised): from 53 s to 1.8 min (both of those: bands at 4 k-points) on 16 vCPUs (Intel Xeon), summing to 3.9 min.", "PBEsol+U single point, 2 runs (10 atoms, 24 k-points, spin-polarised): 14 to 15 s each on 4 vCPUs (Intel Xeon Platinum 8259CL).", "PBEsol+U search for the lowest filling of the orbitals (10 atoms, 24 k-points, spin-polarised, light settings): 56 s on 4 vCPUs (AMD EPYC 7R43).", "HSE06 single point (10 atoms, 48 k-points, spin-polarised): 97 s on 16 vCPUs (Intel Xeon).", "r²SCAN single point with independent-particle optics, 2 runs (10 atoms, 540 k-points, spin-polarised): 61 s (1 k-point for the optics, 57 empty bands) and 12 min (78 empty bands) on 16 vCPUs (AMD EPYC).", "Together these used 5.0 vCPU-hours."]}}